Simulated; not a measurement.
{"formula": "TiOs", "space_group": "Pm-3m", "property": "relaxed structure and ground state", "method": {"name": "PBEsol", "program": "VASP 6.6.1", "in_general": "The crystal is relaxed with density functional theory in VASP, a plane-wave PAW code, using PBEsol, a GGA functional, with spin. DFT starts from a learned potential's guess (PET-MAD or PET-OMat) where that lies near the starting structure, and from the starting structure too where the guess goes far. A few collinear magnetic orders are tried wherever a moment survives, and the relaxation keeps the starting symmetry unless such an order lowers it. All this is at 0 K, for perfectly ordered crystals, without zero-point energy, spin–orbit coupling, a Hubbard U or long-range dispersion forces. VASP gives the energies, forces and stresses, and our own optimiser moves the atoms and the cell, with the stress corrected for the finite cutoff."}, "structure": {"cell": {"a": 3.062}, "sites": [["Ti", "1a", 0, 0, 0], ["Os", "1b", 0.5, 0.5, 0.5]], "relaxed_in": "PBEsol", "starting_structure": "a measured one from the Crystallography Open Database", "before_relaxation": {"space_group": "Pm-3m", "cell": {"a": 3.08}, "sites": [["Ti", "1a", 0, 0, 0], ["Os", "1b", 0.5, 0.5, 0.5]]}}, "values": {"volume_Å3_per_atom": 14.35, "density_g_per_cm3": 13.78, "formation_energy_eV_per_atom": -0.702, "band_gap_eV": 0.0, "magnetic_order": "none"}, "measured": ["Measured at an unlisted temperature: a = 3.080 Å (Russian Metallurgy, page 147, 1971; COD 1537945). The relaxed volume is 1.7% smaller."], "notes_on_the_results": {"notes": ["Relaxed TiOs: space group Pm-3m, 2 atoms in the primitive cell, 14.35 Å³ per atom, 13.78 g/cm³", "Neighbours: Ti has 8 Os at 2.65 Å and 6 Ti at 3.06 Å. Os has 8 Ti at 2.65 Å and 6 Os at 3.06 Å.", "Formation energy: −0.702 eV per atom, from ω-Ti (space group P6/mmm; PBEsol puts this form 14 meV per atom lower than hcp Ti) and hcp Os (space group P6_3/mmc).", "Magnetism: no moments. No lower state came from starting with parallel spins.", "Band gap (PBEsol): none, so it is a metal. Its electrons could fill whole bands, but these overlap the next by at least 1.44 eV. The density of states at the Fermi level, averaged over about 0.1 eV, is 0.19 per eV per atom."]}, "run_times": {"this_calculation": ["VASP, PBEsol single point, 3 runs (2 atoms, light settings): from 9 s (1,372 k-points) to 16 s (256 k-points, spin-polarised) on 16 vCPUs, summing to 38 s.", "The learned potential PET-OMat, finite-difference Hessian to precondition DFT's relaxation, 2 runs (2 atoms): 8 to 9 s each on 4 vCPUs.", "VASP, PBEsol relaxation, 2 runs (2 atoms, 3 steps): 26 s (1,458 k-points) and 29 s (3,456 k-points) on 16 vCPUs.", "VASP, PBEsol single point with band energies (2 atoms, 1,458 k-points, bands at 140 k-points): 14 s on 16 vCPUs (AMD EPYC).", "Together these used 30 vCPU-minutes."]}}